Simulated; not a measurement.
{"fragment": "SiHN(C(CH3)(NCH3))(CH3)", "formula": "SiC4H10N2", "face": "Co(0001)", "about": "Part of a network of reactions for the thermal atomic layer deposition of Co on itself. The slab was cut from the crystal at rev-vdW-DF2's lattice (a = 2.478, c = 4.003 Å), and is 6.0 Å thick, with its lowest 50% of atoms held. It's a magnet in rev-vdW-DF2, with up to 1.7 μB on an atom, and the learned potentials that proposed its structures take no spin. In rev-vdW-DF2's tests of this slab with Cl, CO and an adatom, a finer k-mesh than the energies' moved an energy of adsorption by up to 0.02 eV (1.2%), a wider cell (where the site was the same) by 0.01 eV (0.7%), and more held layers by 0.02 eV (0.9%), where the percentages are of those energies' mean size. r²SCAN+rVV10 makes the clean slab a stronger magnet than rev-vdW-DF2 does (1.80 μB an atom against 1.67), and can stand apart on it: counted from CH₄ and H₂, it puts a C atom 0.67 eV higher, against at most 0.13 on the pure metals without spin.", "method": "Plane-wave PAW DFT. rev-vdW-DF2 made the structures and vibrations, from starts that learned potentials proposed, and r²SCAN+rVV10, optB88-vdW and RPBE are single points on those structures. optB88-vdW is close kin to rev-vdW-DF2, so their agreement shows little, and RPBE has no dispersion, so it binds large fragments too weakly. A star marks what is adsorbed. Each fragment is alone in its cell on a clean face, where a film that grows is crowded and rough. Energies are electronic, with no zero-point energy unless they say so. The slab is Co64, with its lowest 32 atoms held, in a cell of 0.85 nm² by 25 Å, with a dipole correction. Its k-mesh is 2×2 shifted for structures and 3×3 shifted for energies, which are extrapolated from a Gaussian smearing of 0.2 eV. Each energy had a search for lower electronic states. rev-vdW-DF2's also tested for a magnet, and the other methods have spin only where it found one. Free molecules and solids were relaxed in rev-vdW-DF2 too, in cells and meshes of their own, and each method has one cutoff for them and the slab. Atoms count as bonded within 1.22 times the sum of their covalent radii plus 0.1 Å, and hollows of different stacking aren't told apart. Wavenumbers are with the slab held still, so by the reduced mass the stretch of a bond to one of its atoms is too low, by up to about half where that atom is much the lighter.", "search": "The learned potential PET-MAD relaxed 112 starts, which were made by docking it at random sites. It then tried 96 changes to the lowest. Another learned potential relaxed 144 more starts. DFT relaxed 5 of the proposed structures.", "known_errors": ["Against 9 binding energies of H, O and small molecules on Ru, Rh and Ir, derived from measurements, the mean absolute error was 0.33 eV (29% of the mean size) in rev-vdW-DF2, 0.49 (43%) in r²SCAN+rVV10, 0.33 (29%) in optB88-vdW and 0.29 (25%) in RPBE. In rev-vdW-DF2, all of them were too strong. RPBE's error is mostly that of NH₃ and two alkanes, which it binds too weakly or not at all. In rev-vdW-DF2, 7 differences between them of over 0.2 eV (0.61 on average) were 25% off, and 100% had the right sign. So rev-vdW-DF2 missed our pass mark (0.2 eV and 25%, with differences under 50% off and 85% right in sign). Trends between faces are barely tested. No measured case had a halogen, a precursor or a large ligand, or was on Mo or a compound.", "A random 75 early fragments were searched again, about three times as hard and from another seed. In rev-vdW-DF2 that found a state over 0.1 eV lower (3% of a mean formation energy) in 6 of them, by at most 0.8 eV. The larger ones among them had had about 50 to 65 starts on PET-MAD, where later ones have 112."], "first_starts_that_became_something_else_on_PET-MAD": {"SiN(C(CH3)(NCH3))(CH3)* + H*": 42, "[CH3][N]1[Si]2[N]([CH3])[C]12[CH3]* + H*": 3, "cyclo[C(CH3)(NCH3)N(CH3)SiH]*": 2, "SiHN(C(CH2)(NCH3))(CH3)* + H*": 2, "others": 4}, "formation_energy_eV": {"reaction": "4 CH4(g) + 2 NH3(g) + SiH4(g) → SiHN(C(CH3)(NCH3))(CH3)* + 8 H2(g)", "rev-vdW-DF2": 2.2, "r²SCAN+rVV10": 2.8, "optB88-vdW": 2.18, "RPBE": 4.92, "range": "2.74 eV, 91% of their mean size (0.62 eV without RPBE)", "signs": "agree"}, "in_rev-vdW-DF2": {"bonded": "N to 1 Co (×2); Si to 3 Co", "bonds_to_the_slab_Å": {"N5–Co(s)": [2.0], "N11–Co(s)": [2.16], "Si16–Co(s)": [2.2, 2.21, 2.55]}, "own_bonds_Å": {"C1–N5": 1.47, "N5–C6": 1.31, "C6–C7": 1.5, "C6–N11": 1.4, "N11–C12": 1.48, "N11–Si16": 1.93, "Si16–H17": 1.51}, "bader_charge_e": 0.09, "bader_charges_e": {"C1": 0.31, "N5": -1.12, "C6": 0.97, "C7": 0.02, "N11": -1.3, "C12": 0.29, "Si16": 1.41}, "work_function_eV": {"clean": 5.21, "with_it": 3.5}, "d_band_centre_of_the_bonded_atoms_when_clean_eV": -1.39, "moment_of_the_cell_μB": {"clean": 106.89, "with_it": 105.07}, "largest_move_of_a_slab_atom_Å": 0.15, "wavenumbers_cm-1": "49 80 100 101 136 167 185 203 215 256 281 283 350 369 399 407 434 507 542 606 749 795 935 997 1012 1073 1092 1095 1104 1129 1270 1351 1368 1396 1402 1414 1422 1431 1443 1459 1543 2012 2882 2902 2936 2949 2968 2976 2979 3006 3080", "poses_and_their_eV_above_it_on_the_structures_mesh": [["N to 1 Co (×2); Si to 3 Co", 0.0], ["N to 2 Co; C to 1 Co; N to 1 Co; Si to 4 Co", 0.01], ["N to 2 Co; C to 1 Co; N to 1 Co; Si to 4 Co", 0.02], ["N to 2 Co; C to 1 Co; N to 1 Co; Si to 3 Co", 0.04], ["N to 1 Co; Si to 4 Co; H to 1 Co", 0.15]], "structure_Å": "C1 0.00 0.00 2.84; H2 -0.34 0.23 3.86; H3 -0.87 -0.38 2.28; H4 0.76 -0.80 2.86; N5 0.51 1.19 2.14; C6 1.18 2.08 2.83; C7 1.69 1.82 4.22; H8 1.54 0.78 4.52; H9 1.20 2.48 4.95; H10 2.77 2.03 4.26; N11 1.44 3.32 2.25; C12 2.40 4.18 2.97; H13 2.46 5.15 2.44; H14 2.08 4.39 4.01; H15 3.41 3.74 2.96; Si16 -0.14 4.30 1.75; H17 -0.62 4.62 3.15; Co(s) 0.28 1.22 0.15; Co(s) 1.56 3.37 0.10; Co(s) 0.30 5.59 0.01; Co(s) -1.03 3.33 -0.01"}, "run_times": ["a search for a fragment's poses with the learned potential PET-MAD (81 atoms): 594 s on 16 vCPUs (AMD EPYC).", "relaxations with a learned potential, and not DFT (81 atoms): 22 s on one shared H100.", "rev-vdW-DF2 relaxation of a slab, 6 runs (64 to 81 atoms): 82 to 495 s each on 16 vCPUs (AMD EPYC, Intel Xeon).", "rev-vdW-DF2 single point on a slab, with a search for lower electronic states, 4 runs (64 to 81 atoms): 125 to 431 s each on 16 vCPUs (AMD EPYC, Intel Xeon).", "r²SCAN+rVV10 single point on a slab, with a search for lower electronic states, 2 runs (64 to 81 atoms): 297 to 301 s each on 16 vCPUs (AMD EPYC).", "optB88-vdW single point on a slab, with a search for lower electronic states, 2 runs (64 to 81 atoms): 136 to 174 s each on 16 vCPUs (AMD EPYC).", "RPBE single point on a slab, with a search for lower electronic states, 2 runs (64 to 81 atoms): 103 to 414 s each on 16 vCPUs (AMD EPYC, Intel Xeon).", "rev-vdW-DF2 force constants of an adsorbate by finite differences in the DFT code, 3 runs (81 atoms): 808 to 2,360 s each on 16 vCPUs (AMD EPYC, Intel Xeon)."]}